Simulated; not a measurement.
{"formula": "SrMgAl4", "space_group": "P6/mmm", "property": "optical response and colour of a metal", "method": {"name": "r²SCAN", "program": "dft", "known_error": "In our tests on 21 metals, its reflectance near 633 nm missed the measured one by 4 percentage points in the median, but by 19 to 28 in copper, TiN and AuAl₂, and in an earlier test by 38 in VN."}, "notes": ["The spectrum is that of independent particles, without local fields or spin–orbit coupling. The free electrons' damping isn't calculated, but taken as 0.1 eV. The transitions between bands are smeared by 0.1 eV, and their lifetimes, which would smooth peaks and dips, are left out.", "A reflectance is a flat surface's at normal incidence, and the colour is that of its mirror reflection in daylight. They and ε are means over polarisations. The film is free-standing and has that mean ε, and the sunlight is AM1.5G. The sphere is far smaller than the wavelength, and a value for a range is a mean over photon energy.", "The lowest plasmon is taken as the first energy at which ε₁ rises through zero with an ε₂ under 2, or under 5 if that zero is sharp. The strongest peak of energy loss can lie far higher. Over 8 eV ε₁ often grazes zero, so the plasmon can be many eV wide, and another zero could have counted. Its energy hasn't been tested against measurement."], "values": {"unscreened_plasma_energy_of_free_electrons_eV": 6.44, "least_unscreened_plasma_energy_over_polarisations_eV": 4.48, "polarisation_of_plasmon_and_onset": "across c", "lowest_plasmon_eV": 12.58, "interband_onset_eV": null, "reflectance_percent": {"450 nm": 67, "550 nm": 66, "633 nm": 65, "650 nm": 64}, "permittivity_at_633_nm": {"ε1": -8.6, "ε2": 25}, "interband_ε2": {"0.5 eV": 30, "0.75 eV": 17, "1 eV": 18, "1.25 eV": 18, "1.5 eV": 23, "2 eV": 24, "3 eV": 12, "5 eV": 3.7}, "plasmonic_quality_−ε1/ε2_at_633_nm": 0.34, "colour_CIELAB": {"L*": 85, "a*": 0, "b*": -1, "C*": 1}, "sunlight_absorbed_by_an_opaque_piece_percent": 32, "daylight_through_a_10_nm_film_percent": 19, "width_of_hyperbolic_range_eV": 0.0, "absorption_of_a_small_sphere_in_water_um2_per_um3": {"400 to 700 nm": 13, "700 to 1350 nm": 5.0}, "mean_interband_ε2_from_800_to_2500_nm": 19}, "structure": {"cell": {"a": 4.62, "c": 7.286}, "sites": [["Sr", "1a", 0, 0, 0], ["Mg", "1b", 0, 0, 0.5], ["Al", "4h", "1/3", "2/3", 0.303]], "relaxed_in": "r²SCAN", "starting_structure": "a calculated one from the Alexandria database"}, "ground_state": {"method": "r²SCAN", "program": "dft", "energy_above_hull_meV_per_atom": 60, "magnetic_order": "none"}, "notes_on_the_results": {"notes": ["The free electrons' plasma energy is 6.44 eV (7.2 across c and 4.5 along c). The plasmon is given for light polarised across c, where the crystal conducts best. With the transitions between bands, the lowest plasmon lies at 12.58 eV, where that polarisation's ε₁ rises through zero and ε₂, with the free electrons' part, is 0.11.", "Up to 8 eV, the mean ε₂ of the transitions between bands has a local peak of 26 at 1.8 eV. For light polarised across c, the ε₂ of the transitions between bands is already over 1 at 0.3 eV, the lowest energy that is looked at, so no onset is given. A clear window, in which it stays under 1 just above the plasmon, is looked for only where the plasmon lies under 5 eV.", "At 633 nm, by axis, ε is −13 + 26i across c and 0.80 + 25i along c. Depending on the polarisation, it reflects 69% across c and 57% along c, a contrast of 12 points.", "Between 0.5 and 5 eV, a small sphere of it in water absorbs with its most prominent peak at 1.36 eV, where its cross-section for each volume is 6.6 μm² per μm³ and ε is 0.84 + 15i for the polarisation that absorbs most. By 5 eV that cross-section has risen further, to 94. The sphere's plasmon needs ε₁ near −3.5 and a small ε₂.", "From 1.34 eV to 2.13 eV, ε₁ is negative for one polarisation and positive for another, and that is the widest of several such stretches. But to count as hyperbolic it has to be larger in size than ε₂ in both, and no such range is 0.05 eV wide. Within that stretch it comes nearest at 1.73 eV, where ε is −12 + 28i across c and 11 + 25i along c."]}, "run_times": {"this_property": ["r²SCAN single point with independent-particle optics (6 atoms, 600 k-points, 61 bands, k·p interpolation between the k-points): 33 s on 4 vCPUs (AMD EPYC)."]}}